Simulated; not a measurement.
{"formula": "TaNbW", "space_group": "Fmm2", "property": "electric field gradients and quadrupole couplings", "method": {"name": "r²SCAN", "program": "dft", "known_error": "In our tests on 74 crystals, 83 quadrupole couplings of various elements lay typically 10% from the measured ones, and within 25% four times in five, though small ones can be far off."}, "notes": ["The gradients are for atoms at rest. Vzz is the tensor's principal value of largest size. A coupling is the size of eQVzz/h, for the isotope's tabulated quadrupole moment Q (Stone, IAEA, INDC(NDS)-0833, 2021).", "Spin–orbit coupling is left out, which can move the gradients at and beside Ta and W. In our tests it moved some heavy elements' by next to nothing, and Bi's in Bi₂Se₃ by over half.", "We haven't compared a gradient at W with measurement, so the known error doesn't cover it."], "caution": "Some of these results are doubtful; see the notes after them.", "structure": {"cell": {"a": 3.236, "b": 4.655, "c": 13.7}, "sites": [["Ta", "4a", 0, 0, 0], ["Nb", "4a", 0, 0, 0.3259], ["W", "4a", 0, 0, 0.6622]], "relaxed_in": "r²SCAN", "starting_structure": "a calculated one from the Materials Project"}, "values": {"sites": {"Ta": {"Vzz_1e21_V_per_m2": -3.04, "asymmetry": 0.74, "isotope": "181Ta", "quadrupole_coupling_size_MHz": 233, "highest_NQR_line_MHz": 47.0}, "Nb": {"Vzz_1e21_V_per_m2": -3.14, "asymmetry": 0.59, "Vzz_axis": "along c", "isotope": "93Nb", "quadrupole_coupling_size_MHz": 24.3, "highest_NQR_line_MHz": 3.93}, "W": {"Vzz_1e21_V_per_m2": -7.93, "asymmetry": 0.63}}}, "ground_state": {"method": "r²SCAN", "program": "dft", "energy_above_hull_meV_per_atom": 45, "magnetic_order": "none"}, "notes_on_the_results": {"notes": ["By Löwdin's projections, Nb's d orbitals hold 4.39 electrons, and dxy + dx²−y² − (dxz + dyz)/2 − dz² is −0.01, with z along the axis of Vzz. These counts move charge from anions to cations, so they compare only between sites with like neighbours, and to about 0.03 electron. A positive imbalance makes Vzz more positive, but uneven p orbitals, which aren't counted, often outweigh it.", "At Ta and W, a coarser mesh of k-points may change the gradient by up to a quarter, or by 0.04 × 10²¹ V/m² where it is small.", "The remaining notes are on the crystal's structure and ground state.", "Another structure of this formula, one from Alexandria in space group C2/m, lies 25 meV per atom below the crystal."]}, "run_times": {"this_property": ["r²SCAN single point with electric field gradients (3 atoms, 20,736 k-points): 22 s on 16 vCPUs (AMD EPYC).", "r²SCAN single point with electric field gradients (3 atoms, 7,776 k-points): 45 s on 4 vCPUs (AMD EPYC).", "r²SCAN single point (3 atoms, 4,116 k-points): 38 s on 4 vCPUs (AMD EPYC).", "Together these used 11 vCPU-minutes."]}}